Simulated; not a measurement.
{"material": "amorphous SiO₂/largely crystalline HfO₂ with an oxide layer of 50% Ga and 50% In, at 10.9×10¹⁴ cations/cm²", "family": "thinner and thicker dipole layers between amorphous silica and largely crystalline hafnia", "design": {"dopant": "In", "codopant": "Ga", "share": 50, "cations": 12}, "added_cations_1e14_per_cm2": {"Ga": 5.44, "In": 5.44}, "method": "Learned potentials made this structure. NEP89 quenched the two films, and PET-MAD relaxed them, and then, with every mass set to 25 u, melted the middle of the stack at 5000 K, held it at 3200 K for 4.5 ps, cooled it to 1400 K in 9 ps and then to 100 K, and relaxed it. r²SCAN at 500 eV (PAW, Γ point, dipole correction) then relaxed it for up to 12 steps, towards 0.12 eV/Å. Atoms tagged 0 stayed where the potentials put them, and those tagged 2 moved as one body. The undoped stacks' and crystalline oxides' values were calculated beforehand in the DFT code, with the same PAW files. A threshold shift is the vacuum step of a blank, which is the same stack with a layer of HfO₂, less this stack's. The blank's layer has as many cations as this one. What HSE06 adds to the blank is taken from a blank with eight. No cell was tested for whether bonds still join the silica to the hafnia.", "check_against_measurements": "At this dose the method failed its check. With La, Al and Y, mean shifts from the blank were 0.37 V off, where predicting no shift gives 0.29, though the three came out in the measured order. From the stack with no layer, which wasn't the check's zero, they were 0.20 V off. The measured values were interpolated or scaled from other doses, and the other elements and quantities are unchecked at this one. No measured shift was compared for Ga. No measured shift was compared for In.", "limits": "There is no silicon channel, gate metal or fixed charge, and the layer was put at the interface by hand. The potentials have no explicit long-range electrostatics. PET-MAD's energies favour large dipoles more than r²SCAN's do, so it probably exaggerates differences between layers. The slab's free faces can set its gap. The melt's height is fixed by an assumed volume for each oxide, which the added thickness mostly repeats.", "note": "This is one small glass. Its step scatters from glass to glass by 0.6 to 1.2 V, depending on the layer, so only the mean of many is a prediction. A state's shares are as the DFT code divides it among the atoms, and another division would give other shares.", "zero_of_the_shifts": "The blank only adds HfO₂ to HfO₂, which should shift nothing, yet its vacuum step lies 0.41 ± 0.05 V from that of the stack with no layer, for an unknown cause. So the zero of these shifts is unsure by about that much, and those from the blank were mostly more negative than the measured ones. This layer's mean shift is negative from the blank and positive from the stack with no layer, so the calculation doesn't show which way it moves a threshold.", "threshold_shift_of_all_cells_V": {"mean": -0.045, "standard_error": 0.074, "cells": 126, "mean_from_the_stack_with_no_layer": 0.359}, "r2SCAN": {"vacuum_step_hafnia_less_silica_eV": -1.374, "slab_gap_eV": 2.677, "highest_filled_state_shares": {"O": 0.95, "Si": 0.0, "Hf": 0.04, "In": 0.0, "Ga": 0.0}, "lowest_empty_state_shares": {"O": 0.54, "Si": 0.02, "Hf": 0.03, "In": 0.32, "Ga": 0.09}, "threshold_shift_V": -0.374, "largest_force_left_eV_per_angstrom": 0.109, "dopants": {"Ga": {"effective_coordination_number": 4.41, "oxygen_bond_angstrom": 1.901, "share_of_its_oxygens_on_Si": 0.35, "share_of_its_oxygens_on_Hf": 0.52}, "In": {"effective_coordination_number": 4.33, "oxygen_bond_angstrom": 2.093, "share_of_its_oxygens_on_Si": 0.48, "share_of_its_oxygens_on_Hf": 0.38}}, "Si_O_Si_bridges": 40, "oxygens_on_one_Si": 16, "O_O_bonds": 0}, "structure_from_the_learned_potentials": {"cell_angstrom": [10.5, 10.5, 30.0], "elements": "O Si O O O Si Si Si Si O O Si O O O O Si O O O O O O Si O Si O O O O O Si O O O O Si O O Si O O Si O Si Si O O O Si Si Si Si O Si Si O Si O O O Si Si O O O O O O O O O O Hf O O O Hf Hf Hf O O O Hf O O O O Hf Hf Hf Hf O Hf Hf O O O O O Hf Hf O O O Hf Hf Hf O O O O O O O Hf O O O O O O O Hf O O Hf Hf Hf O O Hf O O O O Hf O O O O O O Hf In In In Ga O O O In In O O O O O Ga Ga O Ga In O O Ga O O Ga O O O O O", "tags": "100111011111110000011000110101110111101010111000010100011101000001110001222211122121211111112122112221212221222211121112211212122111221122112212111111111111111111111111111111", "positions_angstrom": [[5.687, 9.327, 12.215], [4.524, 10.298, 5.903], [1.972, 4.996, 6.448], [3.335, 10.384, 10.048], [1.884, 4.462, 10.682], [3.975, 0.793, 14.189], [3.104, 3.962, 7.019], [8.684, 7.137, 11.776], [5.956, 8.374, 10.97], [0.753, 8.617, 10.432], [8.35, 6.098, 12.919], [0.727, 8.45, 12.046], [3.898, 0.904, 12.535], [7.281, 2.484, 9.912], [4.598, 0.019, 7.541], [3.506, 0.895, 5.239], [0.924, 6.164, 6.914], [7.426, 4.479, 6.296], [9.435, 8.549, 8.612], [0.387, 4.809, 13.448], [7.534, 7.968, 11.017], [1.912, 10.171, 6.844], [0.801, 6.593, 8.483], [9.848, 1.529, 6.247], [1.384, 7.01, 12.308], [5.639, 5.413, 11.429], [3.828, 8.836, 5.678], [8.051, 1.382, 12.154], [4.62, 3.964, 6.352], [5.12, 1.852, 14.64], [4.51, 4.509, 10.829], [10.435, 7.571, 9.455], [3.237, 8.404, 8.197], [4.294, 9.848, 14.852], [5.612, 5.118, 13.05], [2.928, 5.266, 13.461], [3.167, 1.144, 11.076], [7.57, 10.186, 7.496], [8.288, 0.306, 14.473], [2.565, 8.672, 6.723], [9.597, 8.372, 12.617], [9.697, 3.078, 6.653], [8.646, 1.62, 13.629], [5.208, 6.943, 11.196], [4.396, 5.498, 14.054], [2.15, 1.126, 6.122], [9.974, 0.565, 7.56], [9.91, 5.659, 6.53], [6.497, 2.114, 6.883], [3.242, 3.991, 10.007], [7.138, 0.727, 6.312], [8.498, 1.679, 10.617], [8.919, 4.444, 7.002], [8.658, 4.427, 8.62], [4.135, 9.626, 8.825], [7.339, 4.043, 9.491], [5.468, 9.009, 9.56], [1.501, 6.037, 13.591], [6.092, 4.233, 8.498], [1.668, 1.542, 11.671], [2.488, 2.455, 7.018], [8.942, 10.105, 8.378], [6.124, 3.7, 6.955], [1.508, 7.546, 6.24], [8.492, 1.073, 5.467], [7.074, 5.02, 10.769], [8.72, 0.261, 9.852], [9.646, 6.642, 10.558], [3.309, 4.565, 8.484], [6.03, 0.002, 5.367], [0.724, 1.404, 5.39], [3.514, 2.378, 10.103], [3.671, 2.632, 22.943], [5.422, 3.749, 23.224], [0.175, 5.159, 22.742], [5.415, 5.12, 24.693], [7.143, 9.296, 19.139], [7.234, 0.197, 20.6], [7.192, 5.426, 20.602], [7.174, 1.166, 24.333], [7.172, 10.409, 22.752], [5.472, 1.267, 20.874], [1.92, 10.37, 24.705], [5.519, 2.732, 19.417], [7.169, 7.883, 22.934], [5.4, 9.266, 21.062], [1.943, 9.215, 21.087], [0.142, 8.948, 19.219], [1.974, 7.903, 19.461], [3.704, 0.153, 20.622], [0.204, 5.209, 20.567], [1.968, 2.605, 19.314], [3.66, 5.16, 22.742], [6.176, 3.288, 15.505], [8.925, 3.748, 23.227], [8.918, 5.122, 24.694], [1.887, 6.504, 20.951], [5.412, 4.012, 21.06], [8.927, 10.37, 24.704], [5.422, 10.371, 24.707], [5.419, 9.001, 23.234], [3.678, 5.42, 20.635], [3.668, 10.408, 22.75], [3.664, 6.793, 19.093], [0.174, 2.633, 22.945], [3.665, 6.411, 24.328], [1.922, 3.75, 23.23], [0.233, 0.009, 20.585], [0.173, 10.41, 22.746], [0.168, 7.884, 22.938], [5.425, 2.313, 24.753], [1.914, 7.563, 24.757], [8.901, 4.046, 21.146], [7.088, 6.772, 18.933], [2.719, 5.631, 16.773], [3.673, 1.163, 24.333], [9.155, 1.268, 20.592], [9.047, 6.504, 20.573], [1.778, 8.362, 17.206], [1.924, 2.312, 24.761], [5.42, 7.56, 24.755], [0.864, 0.929, 18.511], [7.244, 1.631, 19.098], [7.167, 6.413, 24.323], [3.623, 9.271, 19.14], [7.164, 5.159, 22.738], [5.357, 8.018, 19.363], [8.92, 9.001, 23.23], [0.174, 1.162, 24.334], [1.855, 1.237, 20.847], [1.925, 3.952, 20.972], [8.779, 8.068, 19.325], [7.176, 2.634, 22.94], [8.915, 7.563, 24.754], [9.095, 7.696, 17.322], [10.454, 3.617, 19.133], [1.918, 9.001, 23.231], [3.667, 7.884, 22.943], [3.732, 1.58, 19.108], [10.19, 5.526, 16.199], [1.918, 5.121, 24.704], [8.923, 2.313, 24.76], [8.896, 9.288, 21.084], [0.168, 6.415, 24.327], [1.125, 10.373, 16.833], [7.207, 6.897, 16.735], [0.592, 3.447, 11.794], [3.675, 4.094, 17.134], [8.027, 2.942, 14.403], [5.44, 6.544, 20.832], [3.727, 4.095, 19.075], [5.779, 8.704, 14.108], [3.498, 7.5, 16.361], [7.568, 8.092, 14.9], [5.372, 7.84, 17.182], [10.266, 1.908, 13.546], [7.241, 4.069, 19.167], [5.321, 3.086, 17.275], [8.987, 9.147, 14.409], [1.001, 4.917, 17.353], [7.281, 5.06, 15.764], [1.248, 0.832, 13.336], [8.995, 4.948, 14.514], [1.335, 9.6, 12.929], [10.434, 9.238, 15.528], [0.207, 7.447, 16.321], [2.4, 1.063, 14.766], [1.948, 3.278, 17.292], [8.72, 2.849, 19.639], [9.727, 2.682, 10.589], [4.561, 7.026, 14.572], [1.403, 7.003, 14.878], [0.744, 6.163, 18.751], [4.579, 4.484, 15.308]]}, "structure_after_r2SCAN": {"cell_angstrom": [10.5, 10.5, 30.0], "elements": "O Si O O O Si Si Si Si O O Si O O O O Si O O O O O O Si O Si O O O O O Si O O O O Si O O Si O O Si O Si Si O O O Si Si Si Si O Si Si O Si O O O Si Si O O O O O O O O O O Hf O O O Hf Hf Hf O O O Hf O O O O Hf Hf Hf Hf O Hf Hf O O O O O Hf Hf O O O Hf Hf Hf O O O O O O O Hf O O O O O O O Hf O O Hf Hf Hf O O Hf O O O O Hf O O O O O O Hf In In In Ga O O O In In O O O O O Ga Ga O Ga In O O Ga O O Ga O O O O O", "tags": "100111011111110000011000110101110111101010111000010100011101000001110001222211122121211111112122112221212221222211121112211212122111221122112212111111111111111111111111111111", "positions_angstrom": [[5.833, 9.454, 12.25], [4.524, 10.298, 5.903], [1.972, 4.996, 6.448], [3.329, 10.435, 9.988], [1.922, 4.43, 10.672], [4.093, 0.838, 14.109], [3.104, 3.962, 7.019], [8.788, 7.215, 11.759], [6.055, 8.472, 11.021], [0.83, 8.645, 10.341], [8.474, 6.13, 12.863], [0.902, 8.407, 11.942], [3.946, 0.886, 12.475], [7.263, 2.479, 9.905], [4.598, 0.019, 7.541], [3.506, 0.895, 5.239], [0.924, 6.164, 6.914], [7.426, 4.479, 6.296], [9.435, 8.549, 8.612], [0.513, 4.734, 13.3], [7.641, 8.077, 11.024], [1.912, 10.171, 6.844], [0.801, 6.593, 8.483], [9.848, 1.529, 6.247], [1.523, 6.931, 12.083], [5.731, 5.471, 11.423], [3.828, 8.836, 5.678], [8.073, 1.373, 12.124], [4.62, 3.964, 6.352], [5.159, 1.997, 14.452], [4.525, 4.716, 10.773], [10.463, 7.596, 9.428], [3.237, 8.404, 8.197], [4.491, 9.971, 14.87], [5.718, 5.065, 13.02], [3.051, 5.27, 13.387], [3.232, 1.171, 11.029], [7.57, 10.186, 7.496], [8.314, 0.279, 14.433], [2.565, 8.672, 6.723], [9.791, 8.397, 12.561], [9.697, 3.078, 6.653], [8.728, 1.568, 13.575], [5.368, 7.03, 11.352], [4.504, 5.588, 13.969], [2.15, 1.126, 6.122], [9.974, 0.565, 7.56], [9.91, 5.659, 6.53], [6.497, 2.114, 6.883], [3.305, 4.038, 10.012], [7.138, 0.727, 6.312], [8.483, 1.661, 10.585], [8.919, 4.444, 7.002], [8.658, 4.427, 8.62], [4.135, 9.626, 8.825], [7.345, 4.036, 9.479], [5.456, 9.022, 9.608], [1.596, 5.99, 13.393], [6.092, 4.233, 8.498], [1.722, 1.51, 11.603], [2.488, 2.455, 7.018], [8.942, 10.105, 8.378], [6.124, 3.7, 6.955], [1.508, 7.546, 6.24], [8.492, 1.073, 5.467], [7.131, 5.03, 10.744], [8.696, 0.238, 9.846], [9.694, 6.673, 10.528], [3.309, 4.565, 8.484], [6.03, 0.002, 5.367], [0.724, 1.404, 5.39], [3.67, 2.446, 10.159], [4.05, 2.691, 22.654], [5.8, 3.808, 22.935], [0.553, 5.218, 22.453], [5.793, 5.179, 24.404], [7.517, 9.355, 18.876], [7.618, 0.268, 20.314], [7.541, 5.48, 20.331], [7.553, 1.225, 24.045], [7.55, 10.468, 22.463], [5.848, 1.323, 20.579], [2.299, 10.429, 24.417], [5.88, 2.783, 19.126], [7.547, 7.942, 22.646], [5.773, 9.333, 20.783], [2.326, 9.284, 20.8], [0.498, 8.991, 18.986], [2.308, 7.973, 19.195], [4.073, 0.205, 20.348], [0.556, 5.294, 20.309], [2.339, 2.623, 19.065], [4.038, 5.219, 22.454], [6.345, 3.37, 15.266], [9.304, 3.807, 22.938], [9.297, 5.181, 24.405], [2.274, 6.574, 20.676], [5.775, 4.081, 20.759], [9.305, 10.429, 24.415], [5.8, 10.43, 24.418], [5.798, 9.06, 22.945], [4.034, 5.488, 20.348], [4.047, 10.467, 22.461], [4.022, 6.848, 18.748], [0.552, 2.692, 22.656], [4.044, 6.47, 24.039], [2.3, 3.809, 22.942], [0.611, 0.083, 20.299], [0.552, 10.469, 22.457], [0.546, 7.943, 22.649], [5.804, 2.372, 24.465], [2.292, 7.622, 24.468], [9.282, 4.089, 20.845], [7.453, 6.829, 18.694], [2.821, 5.657, 16.556], [4.051, 1.222, 24.045], [9.544, 1.347, 20.268], [9.382, 6.569, 20.358], [2.089, 8.434, 16.957], [2.303, 2.371, 24.472], [5.798, 7.619, 24.467], [1.267, 0.934, 18.29], [7.612, 1.697, 18.809], [7.545, 6.472, 24.034], [3.995, 9.325, 18.856], [7.543, 5.218, 22.449], [5.736, 8.103, 19.106], [9.298, 9.06, 22.941], [0.552, 1.22, 24.045], [2.234, 1.306, 20.621], [2.264, 4.019, 20.683], [9.154, 8.123, 19.092], [7.554, 2.693, 22.651], [9.294, 7.622, 24.466], [9.415, 7.808, 17.077], [10.798, 3.739, 18.789], [2.296, 9.06, 22.942], [4.046, 7.942, 22.655], [4.088, 1.628, 18.849], [10.325, 5.506, 16.1], [2.297, 5.18, 24.416], [9.301, 2.372, 24.472], [9.263, 9.372, 20.806], [0.546, 6.474, 24.039], [1.579, 10.494, 16.51], [7.564, 6.908, 16.541], [0.621, 3.354, 11.694], [3.868, 4.143, 16.895], [8.199, 2.945, 14.297], [5.778, 6.614, 20.546], [4.047, 4.153, 18.798], [5.975, 8.81, 14.152], [3.842, 7.444, 16.393], [7.799, 8.09, 14.756], [5.762, 7.94, 16.93], [10.354, 1.76, 13.462], [7.605, 4.14, 18.877], [5.604, 3.094, 17.042], [9.196, 9.199, 14.387], [1.139, 4.865, 17.202], [7.465, 5.086, 15.603], [1.336, 0.704, 13.237], [9.196, 4.956, 14.406], [1.649, 9.511, 12.783], [10.723, 9.395, 15.34], [0.505, 7.514, 16.145], [2.486, 1.012, 14.697], [2.222, 3.253, 17.044], [9.073, 2.924, 19.322], [9.728, 2.641, 10.506], [4.665, 7.127, 14.429], [1.354, 7.005, 14.6], [1.011, 6.284, 18.527], [4.758, 4.63, 15.253]]}, "run_times": ["melt and quench of 2 cells with the learned potential PET-MAD, 64 runs (174 atoms): 2,272 to 5,808 s each on 4 vCPUs (AMD EPYC, Intel Xeon).", "r²SCAN relaxation, 127 runs (174 atoms): 98 to 1,355 s each on 16 vCPUs (AMD EPYC, Intel Xeon).", "HSE06 single point, 4 runs (174 atoms): 565 to 763 s each on 16 vCPUs (AMD EPYC)."]}